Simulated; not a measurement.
{"material": "amorphous Hf₆₇Al₂₇Zr₆ oxide", "nominal_atomic_percent": {"Al": 9.42, "Hf": 23.39, "O": 65.1, "Zr": 2.09}, "how_its_cells_were_made": "The learned potential PET-MAD-S 1.6 cooled 6 melts of about 102 atoms (starting temperature 4000 to 4500 K) at 87 to 99 K/ps, with its pressure corrected to DFT's, to 45% of their starting temperature, and then to 300 K in a few ps. VASP, in r²SCAN+rVV10 without spin, then relaxed each glass's atoms and volume at 0 K. Springs kept the hot anions from pairing. So fast a quench leaves more disorder than a real glass has, and the composition may really crystallise or unmix.", "cell": "Number 3 of 6. One cell's values scatter about the glass's.", "atoms_in_the_cell": {"Al": 10, "Hf": 24, "O": 67, "Zr": 2}, "structure": {"method": "A learned potential's quench, last relaxed in r²SCAN+rVV10 by our DFT code.", "cubic_cell_side_angstrom": 10.531, "positions_angstrom": {"Al": [[4.56, 1.04, 3.65], [8.11, 4.01, 10.05], [10.07, 8.63, 8.41], [8.98, 6.82, 0.09], [1.35, 2.06, 6.14], [2.76, 8.73, 8.32], [1.33, 4.69, 4.68], [6.39, 1.56, 8.95], [2.41, 4.65, 10.26], [2.88, 5.5, 7.74]], "Hf": [[10.13, 4.8, 2.17], [10.27, 7.91, 2.98], [7.4, 9.54, 3.57], [1.77, 7.55, 5.74], [6.45, 9.2, 7.99], [9.44, 1.49, 8.51], [4.24, 3.84, 4.63], [2.11, 10.05, 2.66], [3.9, 0.03, 6.31], [3.2, 1.79, 8.99], [8.25, 4.53, 4.98], [4.63, 9.79, 0.49], [0.51, 2.1, 0.71], [8.4, 9.95, 0.64], [5.68, 4.44, 7.65], [9.7, 1.73, 3.59], [6.78, 6.53, 2.24], [5.2, 3.03, 0.96], [5.28, 7.04, 5.51], [1.71, 7.81, 0.35], [10.0, 9.71, 5.72], [6.79, 1.63, 5.76], [5.2, 6.75, 10.08], [8.09, 6.47, 7.53]], "O": [[7.33, 4.85, 8.68], [2.26, 3.23, 5.22], [6.39, 3.7, 5.8], [8.83, 0.22, 2.62], [8.25, 8.49, 7.55], [0.29, 9.26, 1.63], [8.34, 5.51, 3.26], [9.51, 2.88, 1.91], [8.97, 8.48, 4.46], [0.09, 2.67, 7.21], [8.06, 2.6, 4.4], [6.04, 0.31, 4.25], [4.67, 1.93, 5.35], [8.33, 8.06, 2.03], [4.25, 5.14, 6.32], [10.34, 3.84, 4.14], [2.28, 9.35, 6.6], [7.16, 6.83, 0.17], [5.02, 7.55, 1.54], [6.06, 6.95, 7.89], [5.28, 5.54, 3.73], [3.74, 10.22, 8.55], [5.59, 4.98, 1.06], [1.03, 4.08, 0.84], [1.05, 1.28, 2.45], [4.89, 2.71, 2.93], [3.42, 3.19, 0.16], [6.57, 9.99, 1.56], [2.76, 4.78, 3.51], [0.34, 1.0, 5.13], [7.73, 2.15, 7.65], [1.5, 5.47, 6.36], [3.47, 7.31, 4.61], [2.66, 1.43, 7.08], [1.58, 5.87, 9.16], [9.67, 3.4, 9.45], [4.28, 5.28, 8.96], [0.58, 6.22, 3.9], [3.19, 0.1, 4.4], [9.31, 5.04, 6.61], [5.08, 2.74, 8.31], [8.27, 0.19, 5.34], [7.52, 0.15, 9.27], [6.94, 2.74, 10.36], [5.22, 8.88, 6.3], [5.88, 8.75, 9.78], [4.05, 0.31, 2.15], [2.28, 3.78, 8.43], [1.16, 8.63, 9.1], [2.58, 9.72, 0.68], [5.86, 0.53, 7.3], [6.3, 7.86, 3.87], [10.53, 7.93, 6.75], [8.68, 5.09, 0.76], [10.51, 6.68, 1.19], [3.08, 7.22, 7.33], [7.13, 6.09, 5.77], [0.93, 9.0, 4.33], [3.55, 7.96, 9.82], [2.25, 7.93, 2.41], [4.98, 1.16, 10.23], [1.37, 1.49, 9.6], [9.53, 0.96, 10.51], [2.9, 6.0, 0.81], [10.07, 10.33, 7.7], [9.21, 8.52, 10.01], [9.54, 6.26, 8.95]], "Zr": [[0.23, 4.62, 8.09], [3.58, 6.45, 2.67]]}}, "density": {"method": "The volume that VASP's r²SCAN+rVV10 gave after the learned potential's quench.", "known_error": "It was 4% from the measured density (root mean square) in 45 oxide glasses and dense films.", "g_per_cm3": 8.26}, "thermal_conductivity": {"method": "Calculated by the harmonic theory of Allen and Feldman, in r²SCAN+rVV10 without spin, by our plane-wave PAW DFT code. That relaxed the cell's atoms again at its volume, to 0.003 eV/Å, and found its force constants by perturbation theory, at 500 eV and Γ. They were interpolated to 4×4×4 wavevectors, with the long-ranged forces of the Born charges. A mode's diffusivity sums its couplings to the others by the heat flux, and we gave that sum's delta function a Gaussian's standard deviation of 1.2 meV, which is four spacings of the lower half of the modes. The modes have Bose–Einstein statistics, and the structure is frozen at every temperature. Anharmonicity, the long free paths of sound waves, any electrons' heat and a film's interfaces are left out.", "known_error": "It usually reads low, and it failed its check on films. For about 55 bulk oxide glasses at room temperature, it gave a median 0.8 of the measured value, and 0.65 to 1.1 for eight in ten. About a quarter of those were measured as diffusivities, which we multiplied by our own heat capacities. For 19 oxide and nitride films the median was 0.8 too, but that range was 0.5 to 1.6, and it predicted the changes between one laboratory's films no better than assuming none. In–Zn and In–Ga–Zn oxides read 0.45 to 0.75, and no oxide of Hf or Zr could be checked. Other temperatures are nearly unchecked, and the cold values can be much lower still, as Si₃N₄'s was at 100 K.", "cautions": ["Some of these results are doubtful; see the notes after them."], "at_300_k_w_per_m_k": 0.896, "along_x_y_and_z_at_300_k_w_per_m_k": [0.856, 0.929, 0.904], "by_temperature_w_per_m_k": {"100 K": 0.41, "150 K": 0.581, "200 K": 0.718, "250 K": 0.821, "300 K": 0.896, "400 K": 0.992, "500 K": 1.05, "600 K": 1.08}, "notes_on_the_results": {"cautions": ["In this cell, some interpolated modes away from Γ are imaginary, and are left out."]}}, "dielectric_response": {"method": "Perturbation theory in r²SCAN+rVV10 by our DFT code, on a shifted 2×2×2 mesh, with the ions' part from the harmonic modes at Γ. One soft mode can dominate that part in a cell.", "known_error": "These weren't themselves checked against measurements. In 356 oxide cells both constants were a median 2% above those of a method in VASP, whose static constant erred by about 25% against measured oxides. That one was 1.6 to 1.8 times too high for five of nine films with much La or Zr, and only 0.4 to 0.6 of the four highest measured constants, those of Nb₂O₅, SrTa₂O₆, LaLuO₃ and a bismuth borate.", "electronic_dielectric_constant": 4.18, "static_dielectric_constant": 24.4, "mean_born_charges_e": {"Al": 3.08, "Hf": 4.91, "O": -2.37, "Zr": 5.03}}, "run_times": ["r²SCAN+rVV10 relaxation, perturbation theory with a field and Allen–Feldman sums in our DFT code (103 atoms): 735 s on 16 vCPUs (AMD EPYC)."]}